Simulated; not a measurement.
{"formula": "K6HgSe4", "space_group": "P6_3mc", "property": "surface energy and band edges", "of": {"face": "(1 0 -1 1)", "terminations": ["KSe2, with 3 K at 0.11 Å beneath it as cut", "K, with Se at 1.35 Å beneath it as cut"]}, "method": {"name": "r²SCAN+rVV10 on a slab", "program": "dft"}, "notes": ["The cut breaks 11.4 K–Se (3.18 to 3.57 Å) and 0.8 Hg–Se (2.71 Å) bonds per nm², for the two new faces together.", "The slab's two sides differ, so its energy and stress are their means, and any pair of numbers is in the order of the terminations.", "The slab is bare and stoichiometric. A learned potential (PET-OMat) chose its cut.", "The values leave out spin–orbit coupling.", "The remaining notes are on the crystal's structure and ground state.", "The gap in r²SCAN+rVV10 is typically 20 to 30% too narrow, by our tests."], "caution": "Some of these results are doubtful; see the notes after them.", "structure": {"cell": {"a": 10.352, "c": 7.795}, "sites": [["K", "6c", 0.1495, 0.8505, 0], ["K", "6c", 0.4754, 0.5246, 0.3227], ["Hg", "2b", "1/3", "2/3", 0.6974], ["Se", "2b", "1/3", "2/3", 0.0481], ["Se", "6c", 0.1893, 0.8107, 0.5937]], "relaxed_in": "r²SCAN+rVV10", "starting_structure": "a calculated one from the Materials Project", "slab": {"atoms": 66, "thickness_A": 17.6, "surface_cell": {"a": 10.35, "b": 12.96, "gamma": 66.5}}}, "values": {"mean_surface_energy_J_per_m2": null, "ionisation_energy_eV": null, "electron_affinity_eV": null}, "ground_state": {"method": "r²SCAN+rVV10", "program": "dft", "energy_above_hull_meV_per_atom": 0, "magnetic_order": "none"}, "notes_on_the_results": {"notes": ["As cut, the slab has an electric field inside, from a polar cut or from charge that passes between its sides, and it wasn't relaxed. Another termination of this face needn't have one. Such a field tilts a slab's levels, and makes its energy depend on its thickness. So its figures are unreliable, and none is given as a value."], "on_the_method": {"known_error": "None applies, since it gives no value."}}, "run_times": {"this_property": ["The learned potential PET-OMat, first guess at the structure, which DFT may not use (22 atoms): 7 s on 4 vCPUs (Intel Xeon).", "The learned potential PET-OMat, screening and relaxations of candidate slabs, 4 runs (at most 128 atoms): from 72 s (1 face) to 5.4 min (12 faces) on 16 vCPUs, summing to 9.9 min.", "r²SCAN+rVV10 relaxation in a fixed cell, 6 runs (cell with vacuum): from 19 s (44 atoms, 3 k-points, 4 steps) to 6.9 min (88 atoms, 2 k-points, 7 steps) on 16 vCPUs, summing to 18 min.", "r²SCAN+rVV10 single point, 19 runs: from 17 s (44 atoms, 6 k-points, cell with vacuum) to 13 min (44 atoms, 180 k-points) on 16 vCPUs, summing to 54 min.", "r²SCAN+rVV10 single point, 3 runs (22 atoms): from 33 s (18 k-points) to 52 s (30 k-points) on 4 vCPUs (Intel Xeon), summing to 2.2 min.", "r²SCAN+rVV10 single point with band energies, 3 runs (6 k-points, cell with vacuum): from 2.1 min (66 atoms, bands at 14 k-points) to 13 min (132 atoms, bands at 10 k-points) on 16 vCPUs (Intel Xeon), summing to 19 min.", "r²SCAN+rVV10 single point with band energies, 2 runs (22 atoms, bands at 1 k-point): 25 s (12 k-points) and 38 s (3×3×3 k-mesh) on 4 vCPUs (Intel Xeon).", "HSE06 single point (22 atoms, 3×3×3 k-mesh): 51 s on 32 vCPUs (Intel Xeon).", "HSE06 single point, 3 runs (cell with vacuum): from 1.9 min (44 atoms, 2 k-points) to 13 min (88 atoms, 2 k-points) on 16 vCPUs (Intel Xeon), summing to 19 min.", "Together these used 33 vCPU-hours.", "These runs were for 5 cuts of its faces together."]}}